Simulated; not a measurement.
{"material": "amorphous SiO₂/largely crystalline HfO₂ with an oxide layer of 75% Al and 25% Ga", "family": "dipole layers between amorphous silica and largely crystalline hafnia", "design": {"dopant": "Ga", "codopant": "Al", "share": 75}, "added_cations_1e14_per_cm2": {"Al": 5.44, "Ga": 1.81}, "method": "Learned potentials made this structure. NEP89 quenched the two films, and PET-MAD relaxed them, and then, with every mass set to 25 u, melted the middle of the stack at 5000 K, held it at 3200 K for 4.5 ps, cooled it to 1400 K in 9 ps and then to 100 K, and relaxed it. r²SCAN at 500 eV (PAW, Γ point, dipole correction) then relaxed it for up to 12 steps, towards 0.12 eV/Å. Atoms tagged 0 stayed where the potentials put them, and those tagged 2 moved as one body. The undoped stacks' and crystalline oxides' values were calculated beforehand in the DFT code, with the same PAW files. A threshold shift is the vacuum step of a blank, which is the same stack with a layer of HfO₂, less this stack's.", "check_against_measurements": "This method missed its check: for six elements, differences between mean shifts were 0.32 V off, where 0.25 was allowed and predicting no change gives 0.44. That supports a large change's direction, and not its size. The other quantities are unchecked. Measured with Al alone, in other stacks: +40 mV for each 10¹⁴/cm² (Suarez-Segovia et al., IEEE Electron Device Letters), and +0.12 V for 0.56 nm of its oxide (Zheng et al., IEEE Transactions on Electron Devices, 2022). No measured shift was compared for Ga.", "limits": "There is no silicon channel, gate metal or fixed charge, and the layer was put at the interface by hand. The potentials have no explicit long-range electrostatics. PET-MAD's energies favour large dipoles more than r²SCAN's do, so it probably exaggerates differences between layers. The slab's free faces can set its gap. The melt's height is fixed by an assumed volume for each oxide, which the added thickness mostly repeats.", "note": "This is one small glass. Its step scatters from glass to glass by 0.6 to 1.2 V, depending on the layer, so only the mean of many is a prediction. A state's shares are as the DFT code divides it among the atoms, and another division would give other shares.", "zero_of_the_shifts": "The blank only adds HfO₂ to HfO₂, which should shift nothing, yet its vacuum step lies 0.26 ± 0.05 V from that of the stack with no layer, for an unknown cause. So the zero of these shifts is unsure by about that much, and those from the blank were mostly more negative than the measured ones.", "threshold_shift_of_all_cells_V": {"mean": 0.193, "standard_error": 0.076, "cells": 128, "mean_from_the_stack_with_no_layer": 0.458}, "r2SCAN": {"vacuum_step_hafnia_less_silica_eV": -1.64, "slab_gap_eV": 4.099, "highest_filled_state_shares": {"O": 0.94, "Si": 0.0, "Hf": 0.03, "Al": 0.02, "Ga": 0.0}, "lowest_empty_state_shares": {"O": 0.4, "Si": 0.0, "Hf": 0.59, "Al": 0.0, "Ga": 0.0}, "threshold_shift_V": -0.185, "largest_force_left_eV_per_angstrom": 0.302, "dopants": {"Al": {"effective_coordination_number": 4.26, "oxygen_bond_angstrom": 1.807, "share_of_its_oxygens_on_Si": 0.32, "share_of_its_oxygens_on_Hf": 0.59}, "Ga": {"effective_coordination_number": 4.47, "oxygen_bond_angstrom": 1.922, "share_of_its_oxygens_on_Si": 0.4, "share_of_its_oxygens_on_Hf": 0.5}}, "Si_O_Si_bridges": 44, "oxygens_on_one_Si": 8, "O_O_bonds": 0}, "structure_from_the_learned_potentials": {"cell_angstrom": [10.5, 10.5, 28.0], "elements": "O Si O O O O O O Si Si O O O Si O O O Si O O Si O O O Si Si O Si Si Si Si O O O O O O Si Si O Si O Si O O O O O Si Si O O O Si O O O Si O O Si O Si O O Si Si O O O O O Hf O O O Hf O O O O O O O O O Hf O Hf O O O O O O O Hf O O O O O Hf O Hf O O O Hf O Hf Hf Hf O O O Hf O Hf Hf O O O Hf Hf O Hf O Hf O O Hf O O O Hf O Hf Hf Hf O Hf O O Al Al Al Ga O O O O O Al Ga O O O O O Al Al O O", "tags": "11000011000111110101000110110001100010001001010111000100100101010110100021211122221122221212212211122111121222221212111121122122212211111212211111111111111111111111", "positions_angstrom": [[4.711, 6.499, 12.281], [0.783, 1.148, 9.119], [7.84, 9.416, 5.472], [8.157, 5.403, 7.261], [1.144, 0.239, 5.718], [3.814, 4.537, 5.459], [6.842, 9.303, 10.578], [6.964, 0.885, 9.315], [5.002, 1.686, 5.994], [2.759, 5.348, 6.422], [5.724, 2.92, 5.248], [3.56, 1.515, 11.466], [4.51, 10.188, 9.734], [3.254, 0.106, 10.719], [7.035, 5.262, 11.543], [8.852, 8.853, 12.244], [7.448, 3.324, 8.769], [8.648, 5.041, 11.246], [1.737, 1.59, 7.84], [3.095, 9.462, 11.876], [8.158, 5.497, 5.633], [0.932, 2.723, 5.52], [3.029, 6.828, 5.84], [9.074, 5.035, 9.663], [9.923, 7.901, 11.498], [9.995, 9.21, 8.524], [9.964, 8.443, 9.958], [4.275, 6.589, 13.844], [6.322, 9.556, 6.038], [4.019, 7.942, 6.456], [8.679, 4.283, 8.311], [5.21, 5.705, 9.818], [9.458, 6.377, 11.73], [1.177, 5.092, 6.32], [6.14, 9.698, 7.656], [0.122, 8.522, 5.475], [1.569, 4.592, 17.14], [4.744, 5.787, 8.318], [5.435, 4.437, 5.702], [9.903, 0.354, 8.573], [5.422, 5.356, 11.386], [5.652, 0.36, 5.377], [0.051, 3.935, 6.098], [5.821, 2.042, 12.687], [9.838, 3.474, 7.493], [5.296, 2.706, 10.018], [8.956, 8.503, 7.511], [1.836, 0.184, 9.948], [2.147, 8.757, 12.961], [6.28, 2.256, 8.853], [4.578, 7.365, 7.892], [5.369, 8.294, 5.624], [9.338, 4.465, 5.144], [7.636, 9.858, 11.928], [8.583, 6.984, 5.233], [2.973, 9.179, 6.365], [0.132, 2.172, 10.152], [1.333, 9.26, 6.322], [5.412, 1.902, 7.539], [4.524, 4.094, 11.884], [9.041, 8.372, 5.89], [6.738, 9.925, 13.315], [1.845, 1.586, 6.221], [8.206, 0.92, 11.951], [5.596, 4.886, 7.265], [4.821, 2.534, 11.563], [6.079, 10.036, 9.287], [3.397, 1.702, 5.811], [0.864, 8.087, 12.254], [3.217, 5.222, 8.004], [0.969, 8.95, 7.879], [6.674, 5.241, 5.004], [6.542, 7.824, 22.57], [1.296, 9.837, 18.96], [10.498, 6.086, 22.943], [0.47, 1.918, 15.798], [8.286, 9.516, 17.316], [3.498, 2.201, 15.203], [2.44, 9.582, 22.99], [5.245, 9.573, 22.939], [2.758, 4.326, 21.166], [0.039, 4.337, 20.98], [9.988, 9.508, 15.873], [9.365, 4.017, 17.224], [2.44, 6.076, 22.984], [8.014, 0.827, 21.179], [6.54, 0.825, 22.566], [7.686, 9.578, 22.996], [0.237, 4.245, 18.73], [0.045, 0.829, 20.983], [4.062, 9.697, 19.373], [10.49, 2.589, 22.934], [2.764, 0.827, 21.175], [3.04, 7.715, 13.901], [5.295, 7.819, 20.981], [8.017, 7.832, 21.185], [2.824, 0.662, 18.398], [6.631, 9.61, 18.628], [4.496, 9.818, 15.082], [5.288, 4.323, 20.974], [2.434, 2.581, 22.985], [4.135, 4.61, 17.252], [5.746, 1.013, 18.976], [8.682, 0.994, 17.48], [7.831, 2.703, 16.555], [0.047, 7.843, 20.99], [1.45, 6.34, 19.01], [8.011, 4.333, 21.173], [3.878, 6.076, 21.457], [7.681, 2.578, 22.985], [9.129, 6.082, 21.469], [1.29, 4.33, 22.563], [2.839, 6.177, 17.576], [5.294, 0.82, 20.978], [9.311, 9.596, 19.357], [5.243, 6.069, 22.935], [5.264, 8.025, 18.744], [2.308, 10.335, 16.62], [0.399, 8.062, 19.015], [8.421, 5.852, 17.251], [5.239, 2.577, 22.932], [9.39, 5.778, 19.156], [1.59, 7.607, 16.415], [1.296, 7.832, 22.573], [1.291, 0.83, 22.568], [4.178, 6.22, 19.258], [3.88, 9.577, 21.462], [7.686, 6.074, 22.994], [9.124, 2.582, 21.46], [3.632, 5.344, 14.649], [10.496, 9.59, 22.954], [3.875, 2.577, 21.455], [4.052, 2.199, 19.361], [6.421, 1.535, 15.441], [6.621, 2.703, 18.443], [2.499, 3.85, 15.382], [1.356, 2.08, 18.578], [6.536, 4.326, 22.562], [10.248, 0.948, 18.912], [9.133, 9.582, 21.474], [2.765, 7.829, 21.178], [5.613, 4.606, 18.456], [9.46, 2.686, 19.434], [6.63, 6.492, 18.351], [4.693, 1.028, 15.601], [3.01, 8.888, 15.748], [9.717, 2.044, 11.637], [7.238, 1.552, 13.65], [0.964, 4.025, 14.27], [9.313, 6.43, 15.601], [9.47, 7.812, 17.611], [9.06, 3.657, 11.932], [8.534, 2.604, 14.631], [10.37, 7.757, 15.941], [0.836, 0.236, 15.407], [4.642, 0.792, 17.364], [3.997, 7.908, 17.146], [7.104, 8.952, 15.975], [5.521, 7.283, 14.559], [0.082, 1.546, 13.043], [5.995, 8.942, 14.64], [10.353, 2.689, 14.306], [6.908, 4.528, 16.774], [1.77, 9.623, 14.286]]}, "structure_after_r2SCAN": {"cell_angstrom": [10.5, 10.5, 28.0], "elements": "O Si O O O O O O Si Si O O O Si O O O Si O O Si O O O Si Si O Si Si Si Si O O O O O O Si Si O Si O Si O O O O O Si Si O O O Si O O O Si O O Si O Si O O Si Si O O O O O Hf O O O Hf O O O O O O O O O Hf O Hf O O O O O O O Hf O O O O O Hf O Hf O O O Hf O Hf Hf Hf O O O Hf O Hf Hf O O O Hf Hf O Hf O Hf O O Hf O O O Hf O Hf Hf Hf O Hf O O Al Al Al Ga O O O O O Al Ga O O O O O Al Al O O", "tags": "11000011000111110101000110110001100010001001010111000100100101010110100021211122221122221212212211122111121222221212111121122122212211111212211111111111111111111111", "positions_angstrom": [[4.702, 6.59, 12.238], [0.759, 1.175, 9.07], [7.84, 9.416, 5.472], [8.157, 5.403, 7.261], [1.144, 0.239, 5.718], [3.814, 4.537, 5.459], [6.834, 9.39, 10.584], [6.912, 0.958, 9.348], [5.002, 1.686, 5.994], [2.759, 5.348, 6.422], [5.724, 2.92, 5.248], [3.464, 1.622, 11.317], [4.491, 10.292, 9.617], [3.234, 0.195, 10.581], [7.027, 5.191, 11.564], [8.922, 9.027, 12.201], [7.448, 3.324, 8.769], [8.641, 5.113, 11.235], [1.737, 1.59, 7.84], [3.125, 9.511, 11.669], [8.158, 5.497, 5.633], [0.932, 2.723, 5.52], [3.029, 6.828, 5.84], [9.062, 5.041, 9.667], [9.89, 7.966, 11.469], [9.995, 9.21, 8.524], [9.905, 8.431, 9.922], [4.261, 6.946, 13.759], [6.322, 9.556, 6.038], [4.019, 7.942, 6.456], [8.679, 4.283, 8.311], [5.238, 5.736, 9.814], [9.338, 6.483, 11.724], [1.177, 5.092, 6.32], [6.14, 9.698, 7.656], [0.122, 8.522, 5.475], [1.552, 5.22, 16.57], [4.744, 5.787, 8.318], [5.435, 4.437, 5.702], [9.903, 0.354, 8.573], [5.408, 5.412, 11.389], [5.652, 0.36, 5.377], [0.051, 3.935, 6.098], [5.804, 1.99, 12.411], [9.838, 3.474, 7.493], [5.193, 2.865, 9.9], [8.956, 8.503, 7.511], [1.766, 0.206, 9.915], [2.096, 8.928, 12.735], [6.238, 2.314, 8.84], [4.578, 7.365, 7.892], [5.369, 8.294, 5.624], [9.338, 4.465, 5.144], [7.672, 9.998, 11.887], [8.583, 6.984, 5.233], [2.973, 9.179, 6.365], [0.134, 2.262, 10.048], [1.333, 9.26, 6.322], [5.412, 1.902, 7.539], [4.499, 4.164, 11.887], [9.041, 8.372, 5.89], [6.865, 10.15, 13.297], [1.845, 1.586, 6.221], [8.274, 1.063, 11.819], [5.596, 4.886, 7.265], [4.731, 2.628, 11.438], [6.072, 10.09, 9.263], [3.397, 1.702, 5.811], [0.88, 8.1, 12.097], [3.217, 5.222, 8.004], [0.969, 8.95, 7.879], [6.674, 5.241, 5.004], [6.624, 8.551, 21.944], [1.352, 10.5, 18.395], [10.58, 6.812, 22.317], [0.624, 2.764, 15.239], [8.255, 10.24, 16.918], [3.555, 2.79, 14.523], [2.522, 10.308, 22.365], [5.327, 10.3, 22.314], [2.841, 5.053, 20.541], [0.121, 5.064, 20.354], [9.807, 10.327, 15.323], [9.368, 4.771, 16.62], [2.523, 6.803, 22.358], [8.096, 1.554, 20.553], [6.622, 1.551, 21.941], [7.768, 10.305, 22.37], [0.276, 4.986, 18.154], [0.127, 1.555, 20.357], [4.131, 10.389, 18.751], [10.572, 3.316, 22.308], [2.846, 1.553, 20.549], [3.049, 8.091, 13.762], [5.377, 8.545, 20.356], [8.099, 8.558, 20.56], [2.839, 1.336, 17.836], [6.729, 10.412, 18.329], [4.408, 10.352, 14.616], [5.37, 5.05, 20.348], [2.516, 3.307, 22.359], [4.17, 5.088, 17.029], [5.757, 1.724, 18.375], [8.69, 1.71, 16.978], [7.841, 3.446, 16.147], [0.129, 8.569, 20.365], [1.549, 6.925, 18.448], [8.093, 5.059, 20.548], [3.961, 6.802, 20.831], [7.764, 3.305, 22.359], [9.211, 6.808, 20.844], [1.373, 5.057, 21.937], [2.962, 6.689, 16.99], [5.376, 1.547, 20.353], [9.389, 10.31, 18.72], [5.326, 6.796, 22.309], [5.394, 8.771, 18.018], [2.206, 11.107, 16.01], [0.513, 8.674, 18.313], [8.411, 6.606, 16.654], [5.322, 3.303, 22.306], [9.467, 6.545, 18.535], [1.403, 8.409, 16.151], [1.379, 8.558, 21.947], [1.373, 1.557, 21.942], [4.287, 6.987, 18.659], [3.962, 10.304, 20.836], [7.768, 6.801, 22.368], [9.206, 3.308, 20.834], [3.505, 5.878, 14.699], [10.578, 10.316, 22.328], [3.957, 3.304, 20.83], [4.082, 2.875, 18.779], [6.446, 2.006, 15.101], [6.701, 3.42, 17.973], [2.231, 4.196, 14.89], [1.421, 2.789, 17.979], [6.619, 5.052, 21.936], [10.323, 1.662, 18.3], [9.215, 10.308, 20.848], [2.847, 8.556, 20.552], [5.717, 5.327, 18.064], [9.526, 3.406, 18.812], [6.732, 7.176, 17.891], [4.669, 1.589, 15.037], [2.863, 9.537, 15.37], [9.742, 2.091, 11.496], [7.287, 1.871, 13.423], [0.982, 4.603, 13.488], [9.275, 7.244, 14.981], [9.406, 8.543, 17.046], [9.258, 3.776, 11.933], [8.521, 3.093, 14.249], [10.285, 8.596, 15.379], [0.725, 0.986, 14.681], [4.608, 1.437, 16.788], [3.91, 8.542, 16.58], [6.679, 9.318, 16.104], [5.548, 7.66, 14.357], [0.125, 1.771, 12.957], [5.869, 9.34, 14.535], [10.245, 3.386, 13.714], [6.897, 5.245, 16.248], [1.564, 9.934, 13.894]]}, "run_times": ["melt and quench of 2 cells with the learned potential PET-MAD, 64 runs (164 atoms): 2,020 to 6,448 s each on 4 vCPUs (AMD EPYC, Intel Xeon).", "r²SCAN relaxation, 128 runs (164 atoms): 102 to 666 s each on 16 vCPUs (AMD EPYC, Intel Xeon).", "HSE06 single point, 4 runs (164 atoms): 408 to 1,128 s each on 16 vCPUs (AMD EPYC, Intel Xeon)."]}